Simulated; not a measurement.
{"material": "amorphous SiO₂/largely crystalline HfO₂ with an oxide layer of 50% Ac and 50% Zr", "family": "dipole layers between amorphous silica and largely crystalline hafnia", "design": {"dopant": "Zr", "codopant": "Ac", "share": 50}, "added_cations_1e14_per_cm2": {"Ac": 3.63, "Zr": 3.63}, "method": "Learned potentials made this structure. NEP89 quenched the two films, and PET-MAD relaxed them, and then, with every mass set to 25 u, melted the middle of the stack at 5000 K, held it at 3200 K for 4.5 ps, cooled it to 1400 K in 9 ps and then to 100 K, and relaxed it. r²SCAN at 500 eV (PAW, Γ point, dipole correction) then relaxed it for up to 12 steps, towards 0.12 eV/Å. Atoms tagged 0 stayed where the potentials put them, and those tagged 2 moved as one body. The undoped stacks' and crystalline oxides' values were calculated beforehand in the DFT code, with the same PAW files. A threshold shift is the vacuum step of a blank, which is the same stack with a layer of HfO₂, less this stack's.", "check_against_measurements": "This method missed its check: for six elements, differences between mean shifts were 0.32 V off, where 0.25 was allowed and predicting no change gives 0.44. That supports a large change's direction, and not its size. The other quantities are unchecked. No measured shift was compared for Ac. No measured shift was compared for Zr.", "limits": "There is no silicon channel, gate metal or fixed charge, and the layer was put at the interface by hand. The potentials have no explicit long-range electrostatics. PET-MAD's energies favour large dipoles more than r²SCAN's do, so it probably exaggerates differences between layers. The slab's free faces can set its gap. The melt's height is fixed by an assumed volume for each oxide, which the added thickness mostly repeats.", "note": "This is one small glass. Its step scatters from glass to glass by 0.6 to 1.2 V, depending on the layer, so only the mean of many is a prediction. A state's shares are as the DFT code divides it among the atoms, and another division would give other shares.", "zero_of_the_shifts": "The blank only adds HfO₂ to HfO₂, which should shift nothing, yet its vacuum step lies 0.26 ± 0.05 V from that of the stack with no layer, for an unknown cause. So the zero of these shifts is unsure by about that much, and those from the blank were mostly more negative than the measured ones.", "threshold_shift_of_all_cells_V": {"mean": -0.488, "standard_error": 0.071, "cells": 126, "mean_from_the_stack_with_no_layer": -0.225}, "r2SCAN": {"vacuum_step_hafnia_less_silica_eV": 0.017, "slab_gap_eV": 3.824, "highest_filled_state_shares": {"O": 0.96, "Si": 0.0, "Hf": 0.04, "Zr": 0.0, "Ac": 0.0}, "lowest_empty_state_shares": {"O": 0.65, "Si": 0.29, "Hf": 0.02, "Zr": 0.02, "Ac": 0.02}, "threshold_shift_V": -1.015, "largest_force_left_eV_per_angstrom": 0.107, "dopants": {"Ac": {"effective_coordination_number": 5.82, "oxygen_bond_angstrom": 2.546, "share_of_its_oxygens_on_Si": 0.38, "share_of_its_oxygens_on_Hf": 0.57}, "Zr": {"effective_coordination_number": 5.88, "oxygen_bond_angstrom": 2.135, "share_of_its_oxygens_on_Si": 0.29, "share_of_its_oxygens_on_Hf": 0.62}}, "Si_O_Si_bridges": 43, "oxygens_on_one_Si": 10, "O_O_bonds": 0}, "structure_from_the_learned_potentials": {"cell_angstrom": [10.5, 10.5, 30.0], "elements": "O O Si Si Si Si O Si O O O Si O O O O O O O O Si Si Si Si O O O O O O O Si O O O O O O Si O Si O O O Si Si Si Si O O Si Si Si O O O Si O O O O O O Si Si Si O O O O O O Hf O O O Hf O Hf O O Hf Hf O Hf O O O O Hf O Hf Hf O O O O O O O O O O O O O O O O Hf O O Hf Hf O Hf O O O O Hf Hf Hf O Hf Hf Hf Hf O O O O O O Hf O O O O Hf Hf O O Hf O O O O O O O O O O Zr Ac Ac Zr Zr O Ac O O Zr O Ac", "tags": "0100001111100111010100100100001000100110110110111110111110110001001100001121112222212221222111221122212121111112122221121212122112112221121121211111111111111111111111", "positions_angstrom": [[1.488, 1.186, 7.127], [3.46, 1.586, 9.889], [5.208, 3.607, 6.472], [2.001, 6.512, 8.692], [0.108, 1.765, 7.822], [2.524, 10.424, 6.902], [8.94, 2.888, 11.528], [5.394, 5.493, 14.769], [3.566, 3.393, 12.052], [5.888, 10.152, 12.677], [1.182, 10.412, 16.567], [10.142, 4.735, 8.122], [2.964, 9.984, 8.42], [10.186, 8.771, 9.968], [4.467, 9.726, 10.598], [10.087, 0.917, 18.632], [0.076, 7.246, 5.328], [8.152, 0.11, 13.669], [6.92, 10.474, 6.34], [3.594, 9.328, 16.846], [5.449, 0.636, 6.674], [6.545, 5.991, 6.613], [4.898, 4.313, 11.962], [3.738, 6.014, 6.336], [5.057, 3.62, 8.088], [6.97, 3.894, 9.817], [7.717, 6.801, 5.857], [5.443, 2.107, 5.995], [2.614, 6.814, 5.504], [1.752, 9.341, 5.97], [1.86, 7.149, 10.176], [5.653, 4.68, 9.151], [9.348, 0.839, 7.313], [1.266, 7.563, 7.696], [7.904, 7.522, 10.278], [9.539, 5.99, 7.301], [3.376, 6.123, 7.921], [3.593, 9.027, 13.268], [8.384, 6.886, 11.689], [9.103, 8.836, 6.443], [4.272, 10.006, 12.229], [10.468, 1.695, 9.432], [10.342, 3.314, 7.342], [0.335, 5.566, 18.839], [7.622, 3.877, 11.294], [9.23, 7.217, 6.257], [2.841, 2.096, 11.317], [7.473, 9.728, 12.507], [4.807, 5.051, 10.488], [9.654, 4.192, 9.631], [10.266, 2.902, 10.506], [4.172, 0.146, 9.299], [9.674, 3.458, 15.802], [7.834, 5.39, 11.898], [10.005, 6.776, 11.643], [1.175, 8.632, 12.199], [0.595, 7.833, 10.978], [7.96, 9.428, 8.537], [5.262, 3.999, 15.45], [8.068, 10.041, 11.044], [6.523, 4.466, 6.046], [3.907, 4.44, 5.908], [3.986, 0.092, 6.154], [8.57, 8.97, 9.919], [1.427, 7.761, 6.08], [8.323, 10.082, 7.111], [6.278, 3.385, 12.178], [4.855, 5.329, 13.195], [5.176, 6.732, 6.146], [1.083, 5.178, 8.732], [6.45, 5.825, 8.264], [5.37, 0.556, 8.293], [7.441, 9.654, 20.555], [9.097, 0.27, 21.076], [7.505, 4.265, 22.85], [5.47, 7.698, 17.53], [8.201, 1.493, 17.921], [7.246, 10.26, 18.663], [7.506, 8.046, 24.229], [0.51, 6.799, 22.647], [4.006, 4.271, 22.859], [5.756, 5.382, 23.133], [4.004, 8.049, 24.234], [6.802, 6.17, 14.957], [5.756, 0.138, 23.141], [0.506, 4.27, 22.859], [9.255, 1.5, 24.621], [5.731, 0.298, 21.019], [2.255, 1.505, 24.629], [4.005, 2.801, 24.253], [5.756, 1.502, 24.619], [10.478, 9.524, 17.832], [7.522, 6.522, 20.485], [9.13, 5.335, 21.026], [2.256, 9.197, 24.666], [2.256, 3.95, 24.672], [1.232, 0.428, 13.934], [0.493, 2.572, 15.404], [9.252, 3.945, 24.671], [0.508, 9.524, 22.849], [3.998, 1.552, 22.666], [6.5, 2.109, 17.108], [2.254, 6.755, 24.612], [3.951, 3.227, 19.817], [7.504, 1.547, 22.664], [8.677, 8.112, 20.24], [3.908, 5.919, 18.741], [5.758, 5.477, 20.953], [5.994, 8.061, 20.391], [4.236, 6.87, 20.55], [10.1, 9.049, 14.616], [3.994, 6.8, 22.648], [5.487, 9.634, 17.631], [0.507, 8.047, 24.234], [5.758, 9.193, 24.661], [2.256, 0.143, 23.147], [7.506, 9.52, 22.843], [2.305, 0.622, 20.931], [9.512, 7.819, 17.191], [4.004, 9.524, 22.849], [2.894, 0.841, 17.013], [0.505, 2.8, 24.253], [4.088, 1.364, 20.497], [9.257, 6.75, 24.601], [9.353, 4.155, 19.415], [9.256, 5.381, 23.133], [2.255, 5.387, 23.138], [0.368, 1.006, 20.464], [4.253, 0.604, 18.59], [5.759, 3.947, 24.672], [4.134, 6.25, 15.461], [8.996, 0.068, 16.546], [5.754, 6.753, 24.599], [0.507, 1.552, 22.666], [7.506, 2.798, 24.249], [2.305, 5.654, 20.805], [1.491, 7.754, 18.166], [9.254, 9.19, 24.659], [0.512, 9.421, 19.802], [0.438, 6.411, 16.846], [9.257, 0.137, 23.142], [2.164, 5.24, 17.09], [7.504, 6.794, 22.645], [1.066, 7.47, 20.203], [0.604, 3.072, 19.912], [1.692, 7.424, 15.584], [3.75, 1.582, 15.45], [7.76, 5.441, 18.795], [9.285, 3.312, 17.391], [2.478, 2.731, 17.626], [7.801, 8.068, 12.761], [8.558, 2.576, 14.99], [1.25, 2.681, 11.292], [3.425, 0.927, 12.311], [3.437, 7.252, 17.043], [2.636, 3.728, 15.236], [5.832, 4.111, 18.279], [9.981, 0.615, 14.789], [1.615, 8.992, 14.084], [7.878, 2.745, 19.477], [7.865, 8.221, 15.462], [6.243, 10.008, 15.9], [10.04, 5.038, 15.607], [2.21, 4.313, 19.041], [2.8, 8.225, 20.498], [6.194, 1.713, 14.757]]}, "structure_after_r2SCAN": {"cell_angstrom": [10.5, 10.5, 30.0], "elements": "O O Si Si Si Si O Si O O O Si O O O O O O O O Si Si Si Si O O O O O O O Si O O O O O O Si O Si O O O Si Si Si Si O O Si Si Si O O O Si O O O O O O Si Si Si O O O O O O Hf O O O Hf O Hf O O Hf Hf O Hf O O O O Hf O Hf Hf O O O O O O O O O O O O O O O O Hf O O Hf Hf O Hf O O O O Hf Hf Hf O Hf Hf Hf Hf O O O O O O Hf O O O O Hf Hf O O Hf O O O O O O O O O O Zr Ac Ac Zr Zr O Ac O O Zr O Ac", "tags": "0100001111100111010100100100001000100110110110111110111110110001001100001121112222212221222111221122212121111112122221121212122112112221121121211111111111111111111111", "positions_angstrom": [[1.488, 1.186, 7.127], [3.456, 1.582, 9.86], [5.208, 3.607, 6.472], [2.001, 6.512, 8.692], [0.108, 1.765, 7.822], [2.524, 10.424, 6.902], [8.93, 2.885, 11.502], [5.448, 5.505, 14.711], [3.565, 3.398, 11.988], [5.93, 10.183, 12.625], [1.225, 10.375, 16.501], [10.142, 4.735, 8.122], [2.964, 9.984, 8.42], [10.214, 8.773, 9.947], [4.485, 9.718, 10.576], [10.186, 0.906, 18.592], [0.076, 7.246, 5.328], [8.202, 0.07, 13.671], [6.92, 10.474, 6.34], [3.619, 9.343, 16.851], [5.449, 0.636, 6.674], [6.545, 5.991, 6.613], [4.888, 4.33, 11.942], [3.738, 6.014, 6.336], [5.057, 3.62, 8.088], [6.972, 3.888, 9.793], [7.717, 6.801, 5.857], [5.443, 2.107, 5.995], [2.614, 6.814, 5.504], [1.752, 9.341, 5.97], [1.872, 7.144, 10.167], [5.653, 4.68, 9.151], [9.348, 0.839, 7.313], [1.266, 7.563, 7.696], [7.935, 7.517, 10.244], [9.539, 5.99, 7.301], [3.376, 6.123, 7.921], [3.653, 9.012, 13.24], [8.397, 6.888, 11.667], [9.103, 8.836, 6.443], [4.312, 10.006, 12.21], [10.454, 1.696, 9.423], [10.342, 3.314, 7.342], [0.391, 5.567, 18.814], [7.616, 3.878, 11.277], [9.23, 7.217, 6.257], [2.848, 2.084, 11.3], [7.511, 9.735, 12.492], [4.807, 5.071, 10.467], [9.659, 4.189, 9.623], [10.264, 2.896, 10.505], [4.172, 0.146, 9.299], [9.802, 3.403, 15.803], [7.847, 5.391, 11.86], [10.019, 6.779, 11.619], [1.22, 8.624, 12.185], [0.615, 7.841, 10.976], [7.96, 9.428, 8.537], [5.316, 4.003, 15.354], [8.115, 10.048, 11.031], [6.523, 4.466, 6.046], [3.907, 4.44, 5.908], [3.986, 0.092, 6.154], [8.597, 8.97, 9.912], [1.427, 7.761, 6.08], [8.323, 10.082, 7.111], [6.266, 3.403, 12.151], [4.823, 5.364, 13.151], [5.176, 6.732, 6.146], [1.083, 5.178, 8.732], [6.45, 5.825, 8.264], [5.37, 0.556, 8.293], [7.477, 9.659, 20.545], [9.14, 0.272, 21.054], [7.546, 4.278, 22.834], [5.51, 7.74, 17.541], [8.274, 1.476, 17.921], [7.276, 10.276, 18.666], [7.547, 8.059, 24.213], [0.551, 6.812, 22.631], [4.046, 4.284, 22.843], [5.797, 5.395, 23.117], [4.045, 8.062, 24.218], [6.872, 6.172, 14.798], [5.797, 0.151, 23.125], [0.547, 4.283, 22.843], [9.296, 1.513, 24.606], [5.764, 0.302, 21.005], [2.296, 1.518, 24.613], [4.046, 2.814, 24.237], [5.797, 1.515, 24.603], [10.537, 9.496, 17.801], [7.583, 6.53, 20.472], [9.185, 5.338, 21.016], [2.297, 9.21, 24.65], [2.296, 3.963, 24.656], [1.281, 0.401, 13.881], [0.617, 2.481, 15.486], [9.293, 3.958, 24.655], [0.549, 9.537, 22.833], [4.039, 1.565, 22.65], [6.598, 2.119, 17.1], [2.295, 6.768, 24.596], [3.963, 3.216, 19.878], [7.545, 1.56, 22.648], [8.72, 8.125, 20.213], [3.985, 5.905, 18.744], [5.815, 5.477, 20.938], [6.041, 8.061, 20.394], [4.298, 6.869, 20.533], [10.172, 9.02, 14.607], [4.035, 6.813, 22.632], [5.509, 9.677, 17.618], [0.548, 8.06, 24.218], [5.799, 9.206, 24.645], [2.297, 0.156, 23.131], [7.547, 9.533, 22.827], [2.338, 0.605, 20.928], [9.577, 7.79, 17.17], [4.045, 9.537, 22.833], [2.913, 0.864, 16.976], [0.546, 2.813, 24.238], [4.111, 1.342, 20.489], [9.298, 6.763, 24.585], [9.415, 4.166, 19.393], [9.296, 5.394, 23.117], [2.296, 5.4, 23.122], [0.411, 0.993, 20.44], [4.267, 0.64, 18.567], [5.8, 3.96, 24.656], [4.231, 6.278, 15.458], [9.048, 0.022, 16.55], [5.795, 6.766, 24.584], [0.548, 1.565, 22.65], [7.546, 2.811, 24.234], [2.351, 5.671, 20.796], [1.549, 7.761, 18.139], [9.295, 9.204, 24.643], [0.564, 9.41, 19.783], [0.505, 6.395, 16.826], [9.298, 0.15, 23.126], [2.246, 5.281, 17.105], [7.545, 6.807, 22.629], [1.137, 7.47, 20.174], [0.662, 3.069, 19.892], [1.764, 7.41, 15.569], [3.801, 1.58, 15.438], [7.814, 5.435, 18.802], [9.352, 3.307, 17.376], [2.585, 2.766, 17.624], [7.807, 8.071, 12.72], [8.71, 2.526, 14.955], [1.252, 2.669, 11.265], [3.459, 0.923, 12.277], [3.503, 7.253, 17.039], [2.708, 3.796, 15.249], [5.875, 4.067, 18.366], [10.061, 0.593, 14.806], [1.673, 8.977, 14.087], [7.985, 2.724, 19.481], [7.909, 8.226, 15.452], [6.273, 10.01, 15.892], [10.221, 4.966, 15.568], [2.267, 4.302, 19.043], [2.869, 8.232, 20.459], [6.274, 1.718, 14.751]]}, "run_times": ["melt and quench of 2 cells with the learned potential PET-MAD, 64 runs (166 atoms): 3,029 to 5,940 s each on 4 vCPUs (AMD EPYC, Intel Xeon).", "r²SCAN relaxation, 128 runs (166 atoms): 300 to 3,095 s each on 16 vCPUs (AMD EPYC, Intel Xeon).", "HSE06 single point, 4 runs (166 atoms): 790 to 1,558 s each on 16 vCPUs (AMD EPYC, Intel Xeon)."]}